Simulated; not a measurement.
{"material": "amorphous Al₀.₉Sn₀.₁O₀.₉₄N₀.₄ on GaN", "family": "amorphous insulators on GaN and silicon carbide", "design": {"channel": "GaN", "host": "Al", "guest": "Sn", "share": 0.1, "nitrogen": 0.3}, "what": "one periodic stack of amorphous Al₀.₉Sn₀.₁O₀.₉₄N₀.₄ and GaN(0001), with two interfaces", "formula": "Al52Ga120Sn6H18N146O60", "method": "Quenched from the melt with the learned potential PET-MAD, and partly relaxed in r²SCAN with the channel's inner planes held. The barriers use this stack's line-up, HSE06 edges for the channel, and dielectric-dependent PBE0 edges for the vibrating glass. The channel is two mirrored halves, whose backs are capped with hydrogen and face each other across a gap.", "check_against_measurements": {"summary": "Barriers for holes were compared with 18 photoemission values from three groups, mostly of simple oxides on GaN. A change of insulator within one group's values was 0.63 eV off, against 1.03 eV for predicting no change, but among the metal oxides alone it was hardly better than predicting no change. Barriers for electrons failed the same check (1.6 eV off, no better than no change), and oxynitrides, the interface's own dipole and the other properties are unchecked.", "properties": {"barrier for holes": {"bar": "missed, with an error in a change of 0.63 eV, where 0.5 was allowed and predicting no change gives 1.03", "least_change_taken_as_resolved": "0.65 eV"}}, "failed": {"barrier for electrons": "an error in a change of 1.63 eV, against a bar of 0.50 and 1.60 for predicting no change"}}, "known_limit": "Against 12 measured cases on GaN and SiC, ten of this method's conduction edges were within about 0.8 eV, as often high as low. MgO's was about 3 eV too low, and that of an oxide of Al and Ti 1.5 eV too high. So a change in the barrier for electrons between insulators was no better than predicting none.", "caveats": ["By our own rule, a cell is partly crystallised if its cations' strongest Bragg peak is over half a perfect crystal's. Glassy ones have 0.15 to 0.4 of it, and some lie between.", "The hybrid's gaps of these glasses can miss those of real films by about 2 eV either way. Silica's is 9.9 eV against a measured 8.9 (Afanas'ev and Stesmans, 2000), and MgO's barriers on GaN are 2.3 eV for holes and 0.1 for electrons, against a measured 1.2 and 2.8 (Supardan and colleagues, 2019)."], "against_photoemission": "This very pair wasn't compared. In the check's Al₂O₃ on GaN, the insulator's conduction edge over the channel's valence edge is 0.13 eV above the median of 3 series of measurements (whose values span 0.8 eV), and the barrier for holes is within 0.1 eV of the median of 2 series of measurements (whose values span 0.8 eV). Nitrogen moves the valence edge, and this design may miss by another amount.", "quench_ps": 13.8, "partly_crystallised": false, "strongest_bragg_peak_of_the_cations": 0.221, "barriers_ev": {"electrons": 0.874, "holes": 0.367}, "r2scan_gap_at_one_k_point_ev": 1.345, "largest_force_left_ev_angstrom": 0.064, "structure_from_learned_potential": {"lattice_angstrom": [[9.567, 5.524, 0.0], [-9.567, 5.524, 0.0], [0.0, 0.0, 45.922]], "sites_fractional": [["Ga", 0.0004, 0.5059, 0.614], ["Ga", 0.1702, 0.8307, 0.6115], ["Ga", 0.0051, 0.0102, 0.6128], ["Ga", 0.1737, 0.3398, 0.6131], ["Ga", 0.3426, 0.6716, 0.609], ["Ga", 0.327, 0.1633, 0.6105], ["Ga", 0.5009, 0.5, 0.6085], ["Ga", 0.6739, 0.8385, 0.6108], ["Ga", 0.4989, 0.0003, 0.6105], ["Ga", 0.6651, 0.3339, 0.6084], ["Ga", 0.8324, 0.6665, 0.6099], ["Ga", 0.8353, 0.1668, 0.6105], ["N", 0.1697, 0.665, 0.5975], ["N", 0.3321, 0.9993, 0.5966], ["N", 0.1693, 0.1741, 0.5963], ["N", 0.3353, 0.5026, 0.5963], ["N", 0.5064, 0.8385, 0.5962], ["N", 0.4974, 0.331, 0.596], ["N", 0.6672, 0.6687, 0.5963], ["N", 0.8369, 0.0032, 0.596], ["N", 0.6682, 0.1677, 0.5966], ["N", 0.8349, 0.5001, 0.5971], ["N", 0.0036, 0.8368, 0.5991], ["N", 0.0035, 0.339, 0.6002], ["Ga", 0.1667, 0.6663, 0.5547], ["Ga", 0.3332, 1.0, 0.5543], ["Ga", 0.1667, 0.1677, 0.5545], ["Ga", 0.3328, 0.4995, 0.5541], ["Ga", 0.5014, 0.8344, 0.5541], ["Ga", 0.4991, 0.3324, 0.5538], ["Ga", 0.6668, 0.6674, 0.554], ["Ga", 0.834, 0.0003, 0.5542], ["Ga", 0.6668, 0.1661, 0.5542], ["Ga", 0.8342, 0.5001, 0.5544], ["Ga", 0.0011, 0.8349, 0.5554], ["Ga", 0.0012, 0.3346, 0.5557], ["N", 0.0, 0.5, 0.5405], ["N", 0.1667, 0.8333, 0.5405], ["N", 0.0, 0.0, 0.5405], ["N", 0.1667, 0.3333, 0.5405], ["N", 0.3333, 0.6667, 0.5405], ["N", 0.3333, 0.1667, 0.5405], ["N", 0.5, 0.5, 0.5405], ["N", 0.6667, 0.8333, 0.5405], ["N", 0.5, 0.0, 0.5405], ["N", 0.6667, 0.3333, 0.5405], ["N", 0.8333, 0.6667, 0.5405], ["N", 0.8333, 0.1667, 0.5405], ["Ga", 0.0, 0.5, 0.4979], ["Ga", 0.1667, 0.8333, 0.4979], ["Ga", 0.0, 0.0, 0.4979], ["Ga", 0.1667, 0.3333, 0.4979], ["Ga", 0.3333, 0.6667, 0.4979], ["Ga", 0.3333, 0.1667, 0.4979], ["Ga", 0.5, 0.5, 0.4979], ["Ga", 0.6667, 0.8333, 0.4979], ["Ga", 0.5, 0.0, 0.4979], ["Ga", 0.6667, 0.3333, 0.4979], ["Ga", 0.8333, 0.6667, 0.4979], ["Ga", 0.8333, 0.1667, 0.4979], ["N", 0.1667, 0.6667, 0.4839], ["N", 0.3333, 1.0, 0.4839], ["N", 0.1667, 0.1667, 0.4839], ["N", 0.3333, 0.5, 0.4839], ["N", 0.5, 0.8333, 0.4839], ["N", 0.5, 0.3333, 0.4839], ["N", 0.6667, 0.6667, 0.4839], ["N", 0.8333, 1.0, 0.4839], ["N", 0.6667, 0.1667, 0.4839], ["N", 0.8333, 0.5, 0.4839], ["N", 0.0, 0.8333, 0.4839], ["N", 1.0, 0.3333, 0.4839], ["Ga", 0.1667, 0.6667, 0.4413], ["Ga", 0.3333, 1.0, 0.4413], ["Ga", 0.1667, 0.1667, 0.4413], ["Ga", 0.3333, 0.5, 0.4413], ["Ga", 0.5, 0.8333, 0.4413], ["Ga", 0.5, 0.3333, 0.4413], ["Ga", 0.6667, 0.6667, 0.4413], ["Ga", 0.8333, 1.0, 0.4413], ["Ga", 0.6667, 0.1667, 0.4413], ["Ga", 0.8333, 0.5, 0.4413], ["Ga", 0.0, 0.8333, 0.4413], ["Ga", 1.0, 0.3333, 0.4413], ["N", 0.0, 0.5, 0.4274], ["N", 0.1667, 0.8333, 0.4274], ["N", 0.0, 0.0, 0.4274], ["N", 0.1667, 0.3333, 0.4274], ["N", 0.3333, 0.6667, 0.4274], ["N", 0.3333, 0.1667, 0.4274], ["N", 0.5, 0.5, 0.4274], ["N", 0.6667, 0.8333, 0.4274], ["N", 0.5, 0.0, 0.4274], ["N", 0.6667, 0.3333, 0.4274], ["N", 0.8333, 0.6667, 0.4274], ["N", 0.8333, 0.1667, 0.4274], ["Ga", 0.0, 0.5, 0.3848], ["Ga", 0.1667, 0.8333, 0.3848], ["Ga", 0.0, 0.0, 0.3848], ["Ga", 0.1667, 0.3333, 0.3848], ["Ga", 0.3333, 0.6667, 0.3848], ["Ga", 0.3333, 0.1667, 0.3848], ["Ga", 0.5, 0.5, 0.3848], ["Ga", 0.6667, 0.8333, 0.3848], ["Ga", 0.5, 0.0, 0.3848], ["Ga", 0.6667, 0.3333, 0.3848], ["Ga", 0.8333, 0.6667, 0.3848], ["Ga", 0.8333, 0.1667, 0.3848], ["N", 0.1667, 0.6667, 0.3708], ["N", 0.3333, 1.0, 0.3708], ["N", 0.1667, 0.1667, 0.3708], ["N", 0.3333, 0.5, 0.3708], ["N", 0.5, 0.8333, 0.3708], ["N", 0.5, 0.3333, 0.3708], ["N", 0.6667, 0.6667, 0.3708], ["N", 0.8333, 1.0, 0.3708], ["N", 0.6667, 0.1667, 0.3708], ["N", 0.8333, 0.5, 0.3708], ["N", 0.0, 0.8333, 0.3708], ["N", 1.0, 0.3333, 0.3708], ["H", 0.3333, 1.0, 0.3486], ["H", 0.1667, 0.1667, 0.3486], ["H", 0.3333, 0.5, 0.3486], ["H", 0.5, 0.8333, 0.3486], ["H", 0.6667, 0.6667, 0.3486], ["H", 0.6667, 0.1667, 0.3486], ["H", 0.8333, 0.5, 0.3486], ["H", 0.0, 0.8333, 0.3486], ["H", 1.0, 0.3333, 0.3486], ["Ga", 0.9976, 0.5047, 0.999], ["Ga", 0.1734, 0.8302, 0.9974], ["Ga", 0.0009, 0.0056, 0.9975], ["Ga", 0.1675, 0.3353, 0.0014], ["Ga", 0.3367, 0.6676, 0.0011], ["Ga", 0.3203, 0.158, 0.0019], ["Ga", 0.5056, 0.5027, 0.001], ["Ga", 0.6705, 0.8389, 0.0023], ["Ga", 0.5058, 0.0089, 0.0006], ["Ga", 0.6671, 0.337, 0.9996], ["Ga", 0.8382, 0.6701, 0.9979], ["Ga", 0.8337, 0.1716, 0.0031], ["N", 0.1679, 0.6639, 0.0139], ["N", 0.3345, 0.9984, 0.0138], ["N", 0.1608, 0.1684, 0.0157], ["N", 0.3374, 0.5011, 0.014], ["N", 0.5004, 0.838, 0.0142], ["N", 0.4935, 0.3293, 0.0131], ["N", 0.6727, 0.6711, 0.014], ["N", 0.8344, 0.0041, 0.0151], ["N", 0.6678, 0.1727, 0.0155], ["N", 0.8331, 0.5044, 0.0144], ["N", 0.0056, 0.8379, 0.0111], ["N", 0.0029, 0.3407, 0.0139], ["Ga", 0.1663, 0.6662, 0.0563], ["Ga", 0.3332, 0.999, 0.0565], ["Ga", 0.165, 0.1664, 0.0572], ["Ga", 0.3339, 0.5, 0.0567], ["Ga", 0.5, 0.8343, 0.0568], ["Ga", 0.4993, 0.3325, 0.0563], ["Ga", 0.6685, 0.6673, 0.0566], ["Ga", 0.8344, 0.0006, 0.057], ["Ga", 0.6665, 0.1676, 0.0573], ["Ga", 0.8335, 0.5008, 0.0564], ["Ga", 0.0009, 0.8342, 0.0549], ["Ga", 0.0008, 0.3352, 0.0566], ["N", 0.0, 0.5, 0.0705], ["N", 0.1667, 0.8333, 0.0705], ["N", 0.0, 0.0, 0.0705], ["N", 0.1667, 0.3333, 0.0705], ["N", 0.3333, 0.6667, 0.0705], ["N", 0.3333, 0.1667, 0.0705], ["N", 0.5, 0.5, 0.0705], ["N", 0.6667, 0.8333, 0.0705], ["N", 0.5, 0.0, 0.0705], ["N", 0.6667, 0.3333, 0.0705], ["N", 0.8333, 0.6667, 0.0705], ["N", 0.8333, 0.1667, 0.0705], ["Ga", 0.0, 0.5, 0.1131], ["Ga", 0.1667, 0.8333, 0.1131], ["Ga", 0.0, 0.0, 0.1131], ["Ga", 0.1667, 0.3333, 0.1131], ["Ga", 0.3333, 0.6667, 0.1131], ["Ga", 0.3333, 0.1667, 0.1131], ["Ga", 0.5, 0.5, 0.1131], ["Ga", 0.6667, 0.8333, 0.1131], ["Ga", 0.5, 0.0, 0.1131], ["Ga", 0.6667, 0.3333, 0.1131], ["Ga", 0.8333, 0.6667, 0.1131], ["Ga", 0.8333, 0.1667, 0.1131], ["N", 0.1667, 0.6667, 0.1271], ["N", 0.3333, 1.0, 0.1271], ["N", 0.1667, 0.1667, 0.1271], ["N", 0.3333, 0.5, 0.1271], ["N", 0.5, 0.8333, 0.1271], ["N", 0.5, 0.3333, 0.1271], ["N", 0.6667, 0.6667, 0.1271], ["N", 0.8333, 1.0, 0.1271], ["N", 0.6667, 0.1667, 0.1271], ["N", 0.8333, 0.5, 0.1271], ["N", 0.0, 0.8333, 0.1271], ["N", 1.0, 0.3333, 0.1271], ["Ga", 0.1667, 0.6667, 0.1697], ["Ga", 0.3333, 1.0, 0.1697], ["Ga", 0.1667, 0.1667, 0.1697], ["Ga", 0.3333, 0.5, 0.1697], ["Ga", 0.5, 0.8333, 0.1697], ["Ga", 0.5, 0.3333, 0.1697], ["Ga", 0.6667, 0.6667, 0.1697], ["Ga", 0.8333, 1.0, 0.1697], ["Ga", 0.6667, 0.1667, 0.1697], ["Ga", 0.8333, 0.5, 0.1697], ["Ga", 0.0, 0.8333, 0.1697], ["Ga", 1.0, 0.3333, 0.1697], ["N", 0.0, 0.5, 0.1836], ["N", 0.1667, 0.8333, 0.1836], ["N", 0.0, 0.0, 0.1836], ["N", 0.1667, 0.3333, 0.1836], ["N", 0.3333, 0.6667, 0.1836], ["N", 0.3333, 0.1667, 0.1836], ["N", 0.5, 0.5, 0.1836], ["N", 0.6667, 0.8333, 0.1836], ["N", 0.5, 0.0, 0.1836], ["N", 0.6667, 0.3333, 0.1836], ["N", 0.8333, 0.6667, 0.1836], ["N", 0.8333, 0.1667, 0.1836], ["Ga", 0.0, 0.5, 0.2262], ["Ga", 0.1667, 0.8333, 0.2262], ["Ga", 0.0, 0.0, 0.2262], ["Ga", 0.1667, 0.3333, 0.2262], ["Ga", 0.3333, 0.6667, 0.2262], ["Ga", 0.3333, 0.1667, 0.2262], ["Ga", 0.5, 0.5, 0.2262], ["Ga", 0.6667, 0.8333, 0.2262], ["Ga", 0.5, 0.0, 0.2262], ["Ga", 0.6667, 0.3333, 0.2262], ["Ga", 0.8333, 0.6667, 0.2262], ["Ga", 0.8333, 0.1667, 0.2262], ["N", 0.1667, 0.6667, 0.2402], ["N", 0.3333, 1.0, 0.2402], ["N", 0.1667, 0.1667, 0.2402], ["N", 0.3333, 0.5, 0.2402], ["N", 0.5, 0.8333, 0.2402], ["N", 0.5, 0.3333, 0.2402], ["N", 0.6667, 0.6667, 0.2402], ["N", 0.8333, 1.0, 0.2402], ["N", 0.6667, 0.1667, 0.2402], ["N", 0.8333, 0.5, 0.2402], ["N", 0.0, 0.8333, 0.2402], ["N", 1.0, 0.3333, 0.2402], ["H", 0.3333, 1.0, 0.2624], ["H", 0.1667, 0.1667, 0.2624], ["H", 0.3333, 0.5, 0.2624], ["H", 0.5, 0.8333, 0.2624], ["H", 0.6667, 0.6667, 0.2624], ["H", 0.6667, 0.1667, 0.2624], ["H", 0.8333, 0.5, 0.2624], ["H", 0.0, 0.8333, 0.2624], ["H", 1.0, 0.3333, 0.2624], ["O", 0.2984, 0.3879, 0.9155], ["O", 0.5662, 0.5997, 0.7979], ["N", 0.3191, 0.0002, 0.707], ["Al", 0.4315, 0.4681, 0.821], ["Al", 0.7108, 0.7102, 0.6706], ["O", 0.1225, 0.2361, 0.8526], ["Al", 0.2197, 0.4157, 0.789], ["O", 0.2714, 0.7937, 0.7459], ["O", 0.653, 0.1765, 0.7004], ["Al", 0.8047, 0.5252, 0.744], ["O", 0.0729, 0.7036, 0.6986], ["O", 0.0078, 0.5541, 0.6535], ["O", 0.0488, 0.3426, 0.8055], ["O", 0.7465, 0.7991, 0.747], ["O", 0.9988, 0.6082, 0.8998], ["O", 0.438, 0.214, 0.7565], ["O", 0.8926, 0.0712, 0.8284], ["Al", 0.1268, 0.8099, 0.7304], ["Al", 0.5846, 0.5806, 0.8823], ["Sn", 0.2894, 0.2918, 0.8772], ["Al", 0.6493, 0.3397, 0.8839], ["Al", 0.5327, 0.1706, 0.7877], ["O", 0.9062, 0.9311, 0.8692], ["O", 0.0012, 0.3415, 0.9237], ["O", 0.3731, 0.7738, 0.8046], ["O", 0.229, 0.0874, 0.8687], ["Al", 0.8428, 0.0203, 0.6662], ["N", 0.459, 0.4388, 0.8579], ["Al", 0.5219, 0.6763, 0.946], ["Al", 0.2504, 0.2275, 0.9384], ["Al", 0.4989, 0.3867, 0.7739], ["Al", 0.6536, 0.9824, 0.9417], ["O", 0.8306, 0.1905, 0.9629], ["Al", 0.9032, 0.6255, 0.6796], ["N", 0.256, 0.5771, 0.6979], ["Al", 0.5544, 0.191, 0.9377], ["Al", 0.7638, 0.1365, 0.8875], ["Sn", 0.7251, 0.0524, 0.7873], ["Sn", 0.4983, 0.0038, 0.7225], ["Al", 0.3276, 0.996, 0.6662], ["Sn", 0.9624, 0.3848, 0.7705], ["O", 0.952, 0.0233, 0.9601], ["O", 0.1661, 0.8181, 0.7927], ["Al", 0.0473, 0.0479, 0.846], ["Al", 0.8985, 0.8768, 0.7231], ["Al", 0.9888, 0.6944, 0.7908], ["O", 0.9264, 0.5128, 0.8014], ["Al", 0.1681, 0.1958, 0.6679], ["N", 0.4943, 0.9964, 0.6526], ["O", 0.6494, 0.8391, 0.9619], ["O", 0.3618, 0.6588, 0.9605], ["N", 0.3764, 0.1525, 0.9219], ["Al", 0.6745, 0.5046, 0.9425], ["O", 0.4593, 0.3219, 0.6998], ["O", 0.6309, 0.505, 0.7487], ["Al", 0.2209, 0.9658, 0.9372], ["Al", 0.3257, 0.7774, 0.9357], ["O", 0.7992, 0.6387, 0.6492], ["O", 0.6001, 0.3559, 0.7999], ["O", 0.8381, 0.6527, 0.9561], ["Al", 0.1396, 0.4042, 0.7141], ["Al", 0.6019, 0.4832, 0.7106], ["O", 0.6333, 0.7404, 0.8608], ["O", 0.7798, 0.4267, 0.855], ["O", 0.6274, 0.3009, 0.649], ["O", 0.8549, 0.7193, 0.8001], ["N", 0.8075, 0.0429, 0.9164], ["O", 0.5025, 0.8681, 0.92], ["N", 0.009, 0.0652, 0.6511], ["Al", 0.3507, 0.8899, 0.7833], ["Al", 0.4797, 0.3154, 0.6618], ["O", 0.9748, 0.5113, 0.9583], ["O", 0.3851, 0.683, 0.6496], ["O", 0.1115, 0.5506, 0.8555], ["O", 0.3229, 0.5518, 0.8167], ["O", 0.5381, 0.6692, 0.9088], ["Al", 0.5567, 0.0735, 0.8401], ["O", 0.0968, 0.1453, 0.9154], ["O", 0.224, 0.371, 0.6542], ["Al", 0.2695, 0.6742, 0.8357], ["N", 0.1931, 0.8065, 0.957], ["O", 0.7963, 0.1469, 0.6513], ["N", 0.559, 0.6165, 0.6965], ["O", 0.8598, 0.7623, 0.6943], ["N", 0.3149, 0.1537, 0.6528], ["Sn", 0.285, 0.1528, 0.7259], ["O", 0.0763, 0.9437, 0.7335], ["Al", 0.9827, 0.2497, 0.8382], ["N", 0.7878, 0.3563, 0.7528], ["O", 0.5426, 0.5364, 0.9604], ["Al", 0.7312, 0.7472, 0.7863], ["Al", 0.7584, 0.3863, 0.8169], ["Al", 0.6506, 0.1614, 0.6626], ["Al", 0.218, 0.9349, 0.8246], ["Al", 0.5312, 0.8054, 0.8838], ["O", 0.1661, 0.3217, 0.9604], ["O", 0.2116, 0.8248, 0.6516], ["N", 0.6529, 0.4856, 0.9035], ["N", 0.6732, 0.3488, 0.959], ["O", 0.4546, 0.6865, 0.755], ["N", 0.1559, 0.2299, 0.7104], ["N", 0.6999, 0.1938, 0.812], ["O", 0.0381, 0.8595, 0.9236], ["Al", 0.0029, 0.6766, 0.9376], ["Al", 0.5238, 0.8488, 0.6658], ["O", 0.491, 0.4757, 0.6489], ["N", 0.1655, 0.4719, 0.7547], ["N", 0.337, 0.3516, 0.7898], ["O", 0.9005, 0.2847, 0.8669], ["O", 0.8937, 0.1534, 0.7606], ["Al", 0.3546, 0.0585, 0.8868], ["Al", 0.1839, 0.4541, 0.9292], ["Sn", 0.928, 0.9485, 0.9131], ["N", 0.5325, 0.8578, 0.7052], ["N", 0.7068, 0.2412, 0.9105], ["N", 0.6397, 0.989, 0.8627], ["O", 0.2815, 0.8864, 0.9043], ["Al", 0.5821, 0.7466, 0.7261], ["Al", 0.2934, 0.6483, 0.7375], ["Al", 0.7442, 0.9106, 0.8446], ["O", 0.861, 0.0017, 0.7055], ["O", 0.5161, 0.1677, 0.8674], ["Al", 0.192, 0.7097, 0.8834], ["O", 0.2267, 0.6206, 0.9152], ["O", 0.9693, 0.6751, 0.7515], ["O", 0.5394, 0.0414, 0.9596], ["N", 0.5364, 0.022, 0.7653], ["Al", 0.9672, 0.1773, 0.9409], ["O", 0.0966, 0.9833, 0.8185], ["Al", 0.8421, 0.3415, 0.9419], ["Al", 0.1677, 0.6585, 0.6738], ["Al", 0.9503, 0.1614, 0.7237], ["O", 0.2281, 0.0958, 0.9655], ["Al", 0.3799, 0.5395, 0.6721], ["N", 0.669, 0.8604, 0.8032], ["Al", 0.9472, 0.4703, 0.8722], ["Al", 0.8018, 0.3314, 0.7135], ["N", 0.6883, 0.8502, 0.6527], ["N", 0.7737, 0.4851, 0.7033], ["Al", 0.4825, 0.7081, 0.795], ["N", 0.9541, 0.3119, 0.7079], ["O", 0.2041, 0.8058, 0.8494], ["O", 0.3657, 0.7284, 0.8681], ["N", 0.4061, 0.0334, 0.8134]]}, "structure_after_r2scan": {"lattice_angstrom": [[9.567, 5.524, 0.0], [-9.567, 5.524, 0.0], [0.0, 0.0, 45.922]], "sites_fractional": [["Ga", 0.9987, 0.5018, 0.6137], ["Ga", 0.1686, 0.826, 0.6116], ["Ga", 0.0033, 0.0063, 0.6128], ["Ga", 0.1723, 0.3358, 0.613], ["Ga", 0.3414, 0.6674, 0.609], ["Ga", 0.3247, 0.1585, 0.6105], ["Ga", 0.4994, 0.4956, 0.6087], ["Ga", 0.6727, 0.8345, 0.6109], ["Ga", 0.497, 0.9958, 0.6106], ["Ga", 0.6637, 0.3299, 0.6086], ["Ga", 0.8311, 0.6626, 0.6101], ["Ga", 0.8339, 0.163, 0.6107], ["N", 0.1688, 0.6613, 0.5975], ["N", 0.3304, 0.995, 0.5966], ["N", 0.1678, 0.1705, 0.5962], ["N", 0.3342, 0.4987, 0.5963], ["N", 0.5051, 0.8347, 0.5962], ["N", 0.4961, 0.3269, 0.5961], ["N", 0.6658, 0.6647, 0.5964], ["N", 0.8354, 0.9999, 0.596], ["N", 0.6669, 0.1641, 0.5967], ["N", 0.8332, 0.4964, 0.597], ["N", 0.0024, 0.8328, 0.5991], ["N", 0.0022, 0.335, 0.6], ["Ga", 0.1667, 0.666, 0.5547], ["Ga", 0.3329, 0.9995, 0.5544], ["Ga", 0.1666, 0.1675, 0.5545], ["Ga", 0.3327, 0.4992, 0.5541], ["Ga", 0.5013, 0.8341, 0.5541], ["Ga", 0.4989, 0.332, 0.5539], ["Ga", 0.6666, 0.667, 0.5541], ["Ga", 0.8339, 1.0, 0.5543], ["Ga", 0.6667, 0.1658, 0.5543], ["Ga", 0.8339, 0.4997, 0.5544], ["Ga", 0.001, 0.8344, 0.5555], ["Ga", 0.001, 0.3341, 0.5557], ["N", 0.0, 0.5, 0.5405], ["N", 0.1667, 0.8333, 0.5405], ["N", 0.0, 0.0, 0.5405], ["N", 0.1667, 0.3333, 0.5405], ["N", 0.3333, 0.6667, 0.5405], ["N", 0.3333, 0.1667, 0.5405], ["N", 0.5, 0.5, 0.5405], ["N", 0.6667, 0.8333, 0.5405], ["N", 0.5, 0.0, 0.5405], ["N", 0.6667, 0.3333, 0.5405], ["N", 0.8333, 0.6667, 0.5405], ["N", 0.8333, 0.1667, 0.5405], ["Ga", 0.0, 0.5, 0.4979], ["Ga", 0.1667, 0.8333, 0.4979], ["Ga", 0.0, 0.0, 0.4979], ["Ga", 0.1667, 0.3333, 0.4979], ["Ga", 0.3333, 0.6667, 0.4979], ["Ga", 0.3333, 0.1667, 0.4979], ["Ga", 0.5, 0.5, 0.4979], ["Ga", 0.6667, 0.8333, 0.4979], ["Ga", 0.5, 0.0, 0.4979], ["Ga", 0.6667, 0.3333, 0.4979], ["Ga", 0.8333, 0.6667, 0.4979], ["Ga", 0.8333, 0.1667, 0.4979], ["N", 0.1667, 0.6667, 0.4839], ["N", 0.3333, 1.0, 0.4839], ["N", 0.1667, 0.1667, 0.4839], ["N", 0.3333, 0.5, 0.4839], ["N", 0.5, 0.8333, 0.4839], ["N", 0.5, 0.3333, 0.4839], ["N", 0.6667, 0.6667, 0.4839], ["N", 0.8333, 1.0, 0.4839], ["N", 0.6667, 0.1667, 0.4839], ["N", 0.8333, 0.5, 0.4839], ["N", 0.0, 0.8333, 0.4839], ["N", 1.0, 0.3333, 0.4839], ["Ga", 0.1667, 0.6667, 0.4413], ["Ga", 0.3333, 1.0, 0.4413], ["Ga", 0.1667, 0.1667, 0.4413], ["Ga", 0.3333, 0.5, 0.4413], ["Ga", 0.5, 0.8333, 0.4413], ["Ga", 0.5, 0.3333, 0.4413], ["Ga", 0.6667, 0.6667, 0.4413], ["Ga", 0.8333, 1.0, 0.4413], ["Ga", 0.6667, 0.1667, 0.4413], ["Ga", 0.8333, 0.5, 0.4413], ["Ga", 0.0, 0.8333, 0.4413], ["Ga", 1.0, 0.3333, 0.4413], ["N", 0.0, 0.5, 0.4274], ["N", 0.1667, 0.8333, 0.4274], ["N", 0.0, 0.0, 0.4274], ["N", 0.1667, 0.3333, 0.4274], ["N", 0.3333, 0.6667, 0.4274], ["N", 0.3333, 0.1667, 0.4274], ["N", 0.5, 0.5, 0.4274], ["N", 0.6667, 0.8333, 0.4274], ["N", 0.5, 0.0, 0.4274], ["N", 0.6667, 0.3333, 0.4274], ["N", 0.8333, 0.6667, 0.4274], ["N", 0.8333, 0.1667, 0.4274], ["Ga", 0.0, 0.5, 0.3848], ["Ga", 0.1667, 0.8333, 0.3848], ["Ga", 0.0, 0.0, 0.3848], ["Ga", 0.1667, 0.3333, 0.3848], ["Ga", 0.3333, 0.6667, 0.3848], ["Ga", 0.3333, 0.1667, 0.3848], ["Ga", 0.5, 0.5, 0.3848], ["Ga", 0.6667, 0.8333, 0.3848], ["Ga", 0.5, 0.0, 0.3848], ["Ga", 0.6667, 0.3333, 0.3848], ["Ga", 0.8333, 0.6667, 0.3848], ["Ga", 0.8333, 0.1667, 0.3848], ["N", 0.1667, 0.6667, 0.3708], ["N", 0.3333, 1.0, 0.3708], ["N", 0.1667, 0.1667, 0.3708], ["N", 0.3333, 0.5, 0.3708], ["N", 0.5, 0.8333, 0.3708], ["N", 0.5, 0.3333, 0.3708], ["N", 0.6667, 0.6667, 0.3708], ["N", 0.8333, 1.0, 0.3708], ["N", 0.6667, 0.1667, 0.3708], ["N", 0.8333, 0.5, 0.3708], ["N", 0.0, 0.8333, 0.3708], ["N", 1.0, 0.3333, 0.3708], ["H", 0.3333, 1.0, 0.3486], ["H", 0.1667, 0.1667, 0.3486], ["H", 0.3333, 0.5, 0.3486], ["H", 0.5, 0.8333, 0.3486], ["H", 0.6667, 0.6667, 0.3486], ["H", 0.6667, 0.1667, 0.3486], ["H", 0.8333, 0.5, 0.3486], ["H", 0.0, 0.8333, 0.3486], ["H", 1.0, 0.3333, 0.3486], ["Ga", 0.9961, 0.5034, 0.9988], ["Ga", 0.172, 0.8292, 0.9972], ["Ga", 0.0003, 0.0056, 0.9971], ["Ga", 0.1667, 0.3348, 0.0011], ["Ga", 0.3352, 0.6669, 0.001], ["Ga", 0.3182, 0.1568, 0.0017], ["Ga", 0.5037, 0.5014, 0.0009], ["Ga", 0.6694, 0.8377, 0.0019], ["Ga", 0.5055, 0.008, 0.0005], ["Ga", 0.6656, 0.336, 0.9994], ["Ga", 0.8362, 0.6686, 0.9977], ["Ga", 0.8332, 0.1713, 0.0029], ["N", 0.1665, 0.6631, 0.0138], ["N", 0.334, 0.998, 0.0136], ["N", 0.1596, 0.1681, 0.0157], ["N", 0.3365, 0.5007, 0.014], ["N", 0.4996, 0.8372, 0.0142], ["N", 0.4919, 0.3283, 0.0131], ["N", 0.6713, 0.6699, 0.0138], ["N", 0.8329, 0.0032, 0.015], ["N", 0.6671, 0.1722, 0.0154], ["N", 0.832, 0.5035, 0.0143], ["N", 0.0042, 0.8371, 0.011], ["N", 0.0026, 0.3405, 0.0139], ["Ga", 0.1661, 0.666, 0.0561], ["Ga", 0.3332, 0.9989, 0.0563], ["Ga", 0.1648, 0.1664, 0.0571], ["Ga", 0.3337, 0.4999, 0.0566], ["Ga", 0.4999, 0.8343, 0.0566], ["Ga", 0.499, 0.3323, 0.0561], ["Ga", 0.6685, 0.6674, 0.0564], ["Ga", 0.8341, 0.0005, 0.0568], ["Ga", 0.6664, 0.1675, 0.0571], ["Ga", 0.8334, 0.5008, 0.0562], ["Ga", 0.0006, 0.8341, 0.0548], ["Ga", 0.0008, 0.3353, 0.0565], ["N", 0.0, 0.5, 0.0705], ["N", 0.1667, 0.8333, 0.0705], ["N", 0.0, 0.0, 0.0705], ["N", 0.1667, 0.3333, 0.0705], ["N", 0.3333, 0.6667, 0.0705], ["N", 0.3333, 0.1667, 0.0705], ["N", 0.5, 0.5, 0.0705], ["N", 0.6667, 0.8333, 0.0705], ["N", 0.5, 0.0, 0.0705], ["N", 0.6667, 0.3333, 0.0705], ["N", 0.8333, 0.6667, 0.0705], ["N", 0.8333, 0.1667, 0.0705], ["Ga", 0.0, 0.5, 0.1131], ["Ga", 0.1667, 0.8333, 0.1131], ["Ga", 0.0, 0.0, 0.1131], ["Ga", 0.1667, 0.3333, 0.1131], ["Ga", 0.3333, 0.6667, 0.1131], ["Ga", 0.3333, 0.1667, 0.1131], ["Ga", 0.5, 0.5, 0.1131], ["Ga", 0.6667, 0.8333, 0.1131], ["Ga", 0.5, 0.0, 0.1131], ["Ga", 0.6667, 0.3333, 0.1131], ["Ga", 0.8333, 0.6667, 0.1131], ["Ga", 0.8333, 0.1667, 0.1131], ["N", 0.1667, 0.6667, 0.1271], ["N", 0.3333, 1.0, 0.1271], ["N", 0.1667, 0.1667, 0.1271], ["N", 0.3333, 0.5, 0.1271], ["N", 0.5, 0.8333, 0.1271], ["N", 0.5, 0.3333, 0.1271], ["N", 0.6667, 0.6667, 0.1271], ["N", 0.8333, 1.0, 0.1271], ["N", 0.6667, 0.1667, 0.1271], ["N", 0.8333, 0.5, 0.1271], ["N", 0.0, 0.8333, 0.1271], ["N", 1.0, 0.3333, 0.1271], ["Ga", 0.1667, 0.6667, 0.1697], ["Ga", 0.3333, 1.0, 0.1697], ["Ga", 0.1667, 0.1667, 0.1697], ["Ga", 0.3333, 0.5, 0.1697], ["Ga", 0.5, 0.8333, 0.1697], ["Ga", 0.5, 0.3333, 0.1697], ["Ga", 0.6667, 0.6667, 0.1697], ["Ga", 0.8333, 1.0, 0.1697], ["Ga", 0.6667, 0.1667, 0.1697], ["Ga", 0.8333, 0.5, 0.1697], ["Ga", 0.0, 0.8333, 0.1697], ["Ga", 1.0, 0.3333, 0.1697], ["N", 0.0, 0.5, 0.1836], ["N", 0.1667, 0.8333, 0.1836], ["N", 0.0, 0.0, 0.1836], ["N", 0.1667, 0.3333, 0.1836], ["N", 0.3333, 0.6667, 0.1836], ["N", 0.3333, 0.1667, 0.1836], ["N", 0.5, 0.5, 0.1836], ["N", 0.6667, 0.8333, 0.1836], ["N", 0.5, 0.0, 0.1836], ["N", 0.6667, 0.3333, 0.1836], ["N", 0.8333, 0.6667, 0.1836], ["N", 0.8333, 0.1667, 0.1836], ["Ga", 0.0, 0.5, 0.2262], ["Ga", 0.1667, 0.8333, 0.2262], ["Ga", 0.0, 0.0, 0.2262], ["Ga", 0.1667, 0.3333, 0.2262], ["Ga", 0.3333, 0.6667, 0.2262], ["Ga", 0.3333, 0.1667, 0.2262], ["Ga", 0.5, 0.5, 0.2262], ["Ga", 0.6667, 0.8333, 0.2262], ["Ga", 0.5, 0.0, 0.2262], ["Ga", 0.6667, 0.3333, 0.2262], ["Ga", 0.8333, 0.6667, 0.2262], ["Ga", 0.8333, 0.1667, 0.2262], ["N", 0.1667, 0.6667, 0.2402], ["N", 0.3333, 1.0, 0.2402], ["N", 0.1667, 0.1667, 0.2402], ["N", 0.3333, 0.5, 0.2402], ["N", 0.5, 0.8333, 0.2402], ["N", 0.5, 0.3333, 0.2402], ["N", 0.6667, 0.6667, 0.2402], ["N", 0.8333, 1.0, 0.2402], ["N", 0.6667, 0.1667, 0.2402], ["N", 0.8333, 0.5, 0.2402], ["N", 0.0, 0.8333, 0.2402], ["N", 1.0, 0.3333, 0.2402], ["H", 0.3333, 1.0, 0.2624], ["H", 0.1667, 0.1667, 0.2624], ["H", 0.3333, 0.5, 0.2624], ["H", 0.5, 0.8333, 0.2624], ["H", 0.6667, 0.6667, 0.2624], ["H", 0.6667, 0.1667, 0.2624], ["H", 0.8333, 0.5, 0.2624], ["H", 0.0, 0.8333, 0.2624], ["H", 1.0, 0.3333, 0.2624], ["O", 0.2934, 0.3821, 0.9145], ["O", 0.5625, 0.5931, 0.7979], ["N", 0.3131, 0.9909, 0.7069], ["Al", 0.4269, 0.4588, 0.8201], ["Al", 0.7065, 0.7022, 0.6706], ["O", 0.1169, 0.2305, 0.8521], ["Al", 0.2143, 0.406, 0.7885], ["O", 0.2673, 0.7847, 0.7453], ["O", 0.6458, 0.1667, 0.7004], ["Al", 0.7985, 0.5143, 0.7436], ["O", 0.0671, 0.6946, 0.6986], ["O", 0.003, 0.5458, 0.6533], ["O", 0.0434, 0.3353, 0.8049], ["O", 0.7415, 0.7905, 0.7472], ["O", 0.9941, 0.6026, 0.8995], ["O", 0.431, 0.2007, 0.7564], ["O", 0.8868, 0.0648, 0.8277], ["Al", 0.1215, 0.8007, 0.7305], ["Al", 0.5794, 0.5758, 0.8819], ["Sn", 0.2852, 0.2874, 0.8762], ["Al", 0.6453, 0.3364, 0.8837], ["Al", 0.5279, 0.1601, 0.7877], ["O", 0.9024, 0.9294, 0.8691], ["O", 0.9979, 0.3386, 0.9231], ["O", 0.3627, 0.7608, 0.8036], ["O", 0.2223, 0.0822, 0.8692], ["Al", 0.8401, 0.0134, 0.6664], ["N", 0.4557, 0.4328, 0.8572], ["Al", 0.5155, 0.6704, 0.9455], ["Al", 0.2448, 0.2233, 0.9381], ["Al", 0.4931, 0.3744, 0.7733], ["Al", 0.6458, 0.9733, 0.9411], ["O", 0.8332, 0.1954, 0.9631], ["Al", 0.8976, 0.6164, 0.6798], ["N", 0.2509, 0.5686, 0.6975], ["Al", 0.5515, 0.187, 0.9375], ["Al", 0.758, 0.1312, 0.8874], ["Sn", 0.7216, 0.0445, 0.7874], ["Sn", 0.4915, 0.9934, 0.7227], ["Al", 0.3231, 0.9872, 0.6663], ["Sn", 0.957, 0.3761, 0.7699], ["O", 0.9472, 0.0227, 0.9603], ["O", 0.1604, 0.8139, 0.7911], ["Al", 0.0433, 0.0426, 0.8458], ["Al", 0.8931, 0.8672, 0.7234], ["Al", 0.9834, 0.6866, 0.7902], ["O", 0.9204, 0.505, 0.8007], ["Al", 0.1642, 0.1886, 0.668], ["N", 0.4901, 0.9879, 0.6527], ["O", 0.6438, 0.8329, 0.9617], ["O", 0.3579, 0.6567, 0.9604], ["N", 0.3717, 0.1459, 0.9222], ["Al", 0.6699, 0.5011, 0.9421], ["O", 0.4534, 0.3132, 0.6997], ["O", 0.6247, 0.4934, 0.7484], ["Al", 0.2164, 0.9621, 0.9369], ["Al", 0.3196, 0.772, 0.935], ["O", 0.7963, 0.6324, 0.6493], ["O", 0.5941, 0.3454, 0.7996], ["O", 0.8339, 0.6488, 0.9561], ["Al", 0.1341, 0.3953, 0.7136], ["Al", 0.5966, 0.4738, 0.7103], ["O", 0.6304, 0.7364, 0.8609], ["O", 0.7758, 0.4199, 0.8547], ["O", 0.6224, 0.2917, 0.649], ["O", 0.8521, 0.7143, 0.8002], ["N", 0.8023, 0.0395, 0.9166], ["O", 0.4955, 0.8621, 0.9194], ["N", 0.006, 0.0582, 0.6512], ["Al", 0.3462, 0.8821, 0.7831], ["Al", 0.4757, 0.3072, 0.6618], ["O", 0.9719, 0.5096, 0.9582], ["O", 0.386, 0.6759, 0.6493], ["O", 0.1063, 0.5409, 0.8556], ["O", 0.3171, 0.5411, 0.8165], ["O", 0.5303, 0.6627, 0.9084], ["Al", 0.5513, 0.0667, 0.8402], ["O", 0.0907, 0.1403, 0.9155], ["O", 0.2212, 0.3635, 0.6539], ["Al", 0.262, 0.6639, 0.8351], ["N", 0.1904, 0.8038, 0.9568], ["O", 0.7919, 0.1388, 0.6513], ["N", 0.5541, 0.6082, 0.6966], ["O", 0.8539, 0.7524, 0.6947], ["N", 0.3105, 0.1452, 0.6528], ["Sn", 0.2788, 0.1428, 0.7259], ["O", 0.0712, 0.9345, 0.7337], ["Al", 0.9765, 0.243, 0.8376], ["N", 0.782, 0.3458, 0.7525], ["O", 0.5375, 0.5321, 0.9603], ["Al", 0.7267, 0.7405, 0.7867], ["Al", 0.7534, 0.3784, 0.8166], ["Al", 0.6462, 0.1529, 0.6627], ["Al", 0.2115, 0.9261, 0.8237], ["Al", 0.5249, 0.7996, 0.8832], ["O", 0.165, 0.3206, 0.9601], ["O", 0.2081, 0.8164, 0.6517], ["N", 0.6483, 0.4824, 0.9032], ["N", 0.6692, 0.3459, 0.9588], ["O", 0.4491, 0.677, 0.7546], ["N", 0.1513, 0.2214, 0.7103], ["N", 0.6947, 0.1856, 0.812], ["O", 0.0332, 0.8562, 0.924], ["Al", 0.9986, 0.6733, 0.9372], ["Al", 0.5212, 0.8412, 0.6658], ["O", 0.4877, 0.4673, 0.6489], ["N", 0.1603, 0.4633, 0.7542], ["N", 0.3325, 0.3428, 0.789], ["O", 0.8956, 0.2767, 0.8667], ["O", 0.8887, 0.1445, 0.7603], ["Al", 0.3495, 0.0543, 0.8867], ["Al", 0.18, 0.4488, 0.9281], ["Sn", 0.9224, 0.9443, 0.9129], ["N", 0.5301, 0.8508, 0.7052], ["N", 0.7038, 0.2392, 0.9103], ["N", 0.6344, 0.983, 0.8628], ["O", 0.2749, 0.8807, 0.9033], ["Al", 0.5776, 0.7381, 0.7261], ["Al", 0.2881, 0.6387, 0.7372], ["Al", 0.7394, 0.9056, 0.8446], ["O", 0.8575, 0.9928, 0.7056], ["O", 0.5109, 0.1626, 0.8674], ["Al", 0.1862, 0.7036, 0.8825], ["O", 0.2226, 0.6156, 0.9146], ["O", 0.9623, 0.665, 0.751], ["O", 0.5397, 0.0388, 0.9595], ["N", 0.5317, 0.0121, 0.7654], ["Al", 0.9625, 0.1747, 0.9407], ["O", 0.0956, 0.9821, 0.8181], ["Al", 0.8399, 0.3404, 0.9415], ["Al", 0.161, 0.6491, 0.6739], ["Al", 0.9466, 0.1525, 0.7237], ["O", 0.2224, 0.0923, 0.9656], ["Al", 0.3765, 0.5319, 0.672], ["N", 0.6622, 0.8524, 0.8033], ["Al", 0.9421, 0.4622, 0.8722], ["Al", 0.796, 0.3209, 0.7131], ["N", 0.6864, 0.8438, 0.6528], ["N", 0.7673, 0.4744, 0.7031], ["Al", 0.4759, 0.6985, 0.7947], ["N", 0.9486, 0.3014, 0.7074], ["O", 0.1914, 0.7929, 0.848], ["O", 0.3602, 0.7236, 0.8672], ["N", 0.4009, 0.0235, 0.8136]]}, "definitions": "The barrier for holes is the channel's valence edge less the insulator's, and that for electrons is the insulator's conduction edge less the channel's. By our own rule, the glass's valence edge passes over one filled level for every 20 anions, which in oxides usually puts it 0.2 to 0.7 eV under the highest, and with nitrogen can put it further. Its conduction edge passes over up to as many empty levels that are spread over fewer than ten atoms.", "run_times": ["r²SCAN and HSE06 on the channel's crystal (4 atoms): 11 s on 16 vCPUs (Intel Xeon).", "melt, quench and vibrations of the glass with PET-MAD, 6 runs (122 atoms): 2,709 to 3,276 s each on 4 vCPUs (AMD EPYC).", "r²SCAN relaxation of the glass in the DFT code, with no result: 1,036 s on 16 vCPUs (AMD EPYC).", "r²SCAN relaxation of the glass in the DFT code, 5 runs (122 atoms): 133 to 293 s each on 16 vCPUs (AMD EPYC, Intel Xeon).", "levels of the glass in the DFT code, once with HSE06 and twice with dielectric-dependent PBE0, 5 runs (122 atoms): 139 to 226 s each on 16 vCPUs (AMD EPYC).", "melt and quench of the insulator on the channel with PET-MAD, 10 runs (312 atoms): 953 to 3,172 s each on 16 vCPUs (AMD EPYC, Intel Xeon).", "r²SCAN relaxation of the stack in the DFT code, 10 runs (402 atoms): 308 to 864 s each on 16 vCPUs (AMD EPYC, Intel Xeon)."]}